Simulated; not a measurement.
{"formula": "Pd6PtSn12", "space_group": "R-3", "property": "Mössbauer parameters", "of": {"nucleus": "119Sn"}, "method": {"name": "r²SCAN", "program": "dft", "known_error": "In our tests its isomer shifts missed 27 measured ones by 0.12 mm/s on average, and its splittings were typically a quarter off, and too large for tin(II)."}, "notes": ["The parameters are for atoms at rest. Velocities are for the γ ray of 23.87 keV. The splitting has the sign of eQVzz, for the excited level's tabulated quadrupole moment Q of −132 mb (Stone, IAEA, INDC(NDS)-0833, 2021). A site's number counts its element's sites in the structure's order.", "The isomer shift is against CaSnO₃ or SnO₂, from the density at the nucleus by a straight line that is fitted to the measured shifts of 27 sites. How well it ranks similar crystals hasn't been tested.", "Spin–orbit coupling is left out, which can move the gradients at and beside Pt and Sn. In our tests it moved some heavy elements' by next to nothing, and Bi's in Bi₂Se₃ by over half.", "Where the asymmetry is near 1, the signs and Vzz's axis say little."], "values": {"sites": {"Sn1": {"isomer_shift_mm_per_s": 2.17, "quadrupole_splitting_mm_per_s": 0.51, "Vzz_1e21_V_per_m2": -5.82, "asymmetry": 0.59, "Vzz_axis": "at right angles to c"}, "Sn2": {"isomer_shift_mm_per_s": 2.08, "quadrupole_splitting_mm_per_s": 0.75, "Vzz_1e21_V_per_m2": -7.94, "asymmetry": 0.93, "Vzz_axis": "at 18° to its shortest bond (to Pt)"}}, "mean_isomer_shift_mm_per_s": 2.12}, "structure": {"cell": {"a": 11.852, "c": 11.083}, "sites": [["Pd", "18f", 0.0507, 0.254, 0.6562], ["Pt", "3a", 0, 0, 0], ["Sn", "18f", 0.042, 0.2254, 0.4043], ["Sn", "18f", 0.045, 0.2229, 0.8969]], "relaxed_in": "r²SCAN", "starting_structure": "a calculated one from the Alexandria database"}, "ground_state": {"method": "r²SCAN", "program": "dft", "energy_above_hull_meV_per_atom": 69, "magnetic_order": "none"}, "notes_on_the_results": {"notes": ["At Sn1, a coarser mesh of k-points changes the quadrupole splitting by 0.04 mm/s.", "By Löwdin's projections, Sn1's valence shell holds 1.51 s and 2.49 p electrons, of which the p orbital along the axis of Vzz holds 0.86 electrons, and the two across it 0.81 each on average; Sn2's valence shell holds 1.49 s and 2.49 p electrons, of which the p orbital along the axis of Vzz holds 0.87 electrons, and the two across it 0.81 each on average. These counts move charge from anions to cations, so they compare only between sites with like neighbours, and to about 0.03 electron. In our tests an imbalance of under 0.2 electron followed the gradient poorly. In a few test crystals an s electron was worth about +3.6 mm/s of shift, and a p electron −0.4."]}, "run_times": {"this_property": ["r²SCAN single point with electric field gradients, 2 runs (19 atoms): 30 s (250 k-points) and 48 s (8×8×8 k-mesh) on 16 vCPUs (Intel Xeon).", "r²SCAN single point (19 atoms, 250 k-points): 47 s on 16 vCPUs (Intel Xeon).", "Together these used 33 vCPU-minutes."]}}